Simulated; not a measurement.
{"series": "Co(cyclo[CCHCHCHCH])(CO)2* → Co(CO)2* + cyclo[CCHCHCHCH]*, on the clean faces of conductors", "what_changes": "the face", "about": "These values are gathered from the members' own records, and the series may have further members that aren't given here. A pair of members is compared in the methods that have both. The methods disagree on it if two put it in opposite orders, each by more than any stated margin, and it's otherwise too close to tell if one is within that margin. Signs are counted likewise. A percentage is null where the mean size is within the margin. Agreement between methods doesn't show that they're right.", "quantities": [{"quantity": "the reaction's energy, in eV", "methods_and_checks": ["Plane-wave PAW DFT. rev-vdW-DF2 made the structures and vibrations, from starts that learned potentials proposed, and r²SCAN+rVV10, optB88-vdW and RPBE are single points on those structures. optB88-vdW is close kin to rev-vdW-DF2, so their agreement shows little, and RPBE has no dispersion, so it binds large fragments too weakly. A star marks what is adsorbed. Each fragment is alone in its cell on a clean face, where a film that grows is crowded and rough. Energies are electronic, with no zero-point energy unless they say so. Against 9 binding energies of H, O and small molecules on Ru, Rh and Ir, derived from measurements, the mean absolute error was 0.33 eV (29% of the mean size) in rev-vdW-DF2, 0.49 (43%) in r²SCAN+rVV10, 0.33 (29%) in optB88-vdW and 0.29 (25%) in RPBE. In rev-vdW-DF2, all of them were too strong. RPBE's error is mostly that of NH₃ and two alkanes, which it binds too weakly or not at all. In rev-vdW-DF2, 7 differences between them of over 0.2 eV (0.61 on average) were 25% off, and 100% had the right sign. So rev-vdW-DF2 missed our pass mark (0.2 eV and 25%, with differences under 50% off and 85% right in sign). Trends between faces are barely tested. No measured case had a halogen, a precursor or a large ligand, or was on Mo or a compound. In all 26 whole reactions that were checked against tabulated enthalpies (of metal halides, carbonyls and RuO₄), all four methods put the way from the gaseous precursor to the film too far uphill, by a mean 1.6 to 1.9 eV a molecule (47% to 57% of the mean size). Their spread doesn't show this error, and how it's shared among the steps is unknown."], "members": [{"member": "Co(0001)", "note": "Co(cyclo[CCHCHCHCH])(CO)2* has a ligand that touches its Co only by another atom than the usual C, which is 2.37 Å away. Co(cyclo[CCHCHCHCH])(CO)2* changes the cell's moment by -2.9 μB in rev-vdW-DF2, but by +1.1 in r²SCAN+rVV10, so their magnetic states may differ. Co(cyclo[CCHCHCHCH])(CO)2* has a ring that lies on the slab, and holds its Co by only one carbon, so it's well on the way to splitting.", "rev-vdW-DF2": 0.64, "r²SCAN+rVV10": 0.76, "optB88-vdW": 0.63, "RPBE": 0.43}, {"member": "CoAl(110)", "note": "Co(CO)2* has a ligand that touches its Co only by another atom than the usual C, which is 2.47 Å away. Co(CO)2* has a moment, but r²SCAN+rVV10 would make the whole slab a magnet. So that method ran without spin, and its energy includes rev-vdW-DF2's change with spin, of -0.15 eV.", "rev-vdW-DF2": 0.66, "optB88-vdW": 0.58, "RPBE": 0.51}, {"member": "CoSi(100)", "note": "Co(cyclo[CCHCHCHCH])(CO)2* has a moment, but r²SCAN+rVV10 would make the whole slab a magnet. So that method ran without spin, and its energy includes rev-vdW-DF2's change with spin, of -0.00 eV.", "rev-vdW-DF2": 0.09, "r²SCAN+rVV10": 0.19, "optB88-vdW": 0.13, "RPBE": 0.2}, {"member": "CoSi₂(110)", "rev-vdW-DF2": 0.25, "r²SCAN+rVV10": 0.22, "optB88-vdW": 0.23, "RPBE": 0.0}, {"member": "CoSi₂(111)", "rev-vdW-DF2": -1.0, "r²SCAN+rVV10": -1.03, "optB88-vdW": -0.85, "RPBE": -1.05}]}, {"quantity": "the barrier, as the rise from the reactants to the highest of them, the top and the products, in eV", "methods_and_checks": ["Plane-wave PAW DFT. rev-vdW-DF2 made the structures and vibrations, from starts that learned potentials proposed, and r²SCAN+rVV10, optB88-vdW and RPBE are single points on those structures. optB88-vdW is close kin to rev-vdW-DF2, so their agreement shows little, and RPBE has no dispersion, so it binds large fragments too weakly. A star marks what is adsorbed. Each fragment is alone in its cell on a clean face, where a film that grows is crowded and rough. Energies are electronic, with no zero-point energy unless they say so. Against 15 barriers of small molecules on Ru, Rh, Ir and NiAl, derived from measurements (three are those of functionals that match molecular beams, one of them RPBE), the mean absolute error was 0.41 eV (46% of the mean size) in rev-vdW-DF2, 0.50 (55%) in r²SCAN+rVV10, 0.35 (39%) in optB88-vdW and 0.16 (18%) in RPBE. On average rev-vdW-DF2 put the 7 from the gas 0.56 eV (77%) too low, the 5 splittings on the surface 0.29 eV (31%) too low and the 3 recombinations 0.28 eV (22%) too high. In rev-vdW-DF2, 29 differences between them of over 0.2 eV (0.87 on average) were 58% off, and 86% had the right sign. So rev-vdW-DF2 missed our pass mark (0.2 eV and 25%, with differences under 50% off and 85% right in sign). RPBE met it. Trends between faces are barely tested. No measured case had a halogen, a precursor or a large ligand, or was on Mo or a silicide. In all 26 whole reactions that were checked against tabulated enthalpies (of metal halides, carbonyls and RuO₄), all four methods put the way from the gaseous precursor to the film too far uphill, by a mean 1.6 to 1.9 eV a molecule (47% to 57% of the mean size). Their spread doesn't show this error, and how it's shared among the steps is unknown."]}]}